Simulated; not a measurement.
{"formula": "KFeBr3", "space_group": "Pnma", "property": "orbital make-up of the electronic states", "method": {"name": "r²SCAN+U+rVV10 (U = 2.5 eV on Fe), with Löwdin's projections of the states", "program": "our DFT code", "known_error": "In our tests on eleven compounds of Cr to Ni, VASP's U, which acts on other orbitals than our DFT code's, gave the d states 1 to 9 points more of the valence edge, in one made the lowest empty state another band's, and moved the d states' centre up by up to 0.4 eV and the anion's p down by up to 0.6 in the five where those were compared, while another choice of orbitals often changes a share by 10 to 60% of itself."}, "notes": ["Our DFT code projects the states on free atoms' orbitals, made orthogonal by Löwdin's method, and our own script averages over energy, so counts and shares are approximate.", "A shell's centre is the mean energy of the middle 80% of its filled states, over all its element's atoms, and its marks are the means around their 10% and 90% points. Its count includes its share of the bonds, so a formally empty shell has one too.", "Energies are from the valence-band top, and states are counted down to −12 eV, or −17 for K 3p and Br 4p. A shell may have gaps between its marks, so its centre is a mean and needn't be a level. Weight in a distant band can pull a mark far out, and the centre too.", "The U lowers the filled states of the shell that it acts on and raises the empty ones, so these figures depend on its size.", "The shares of the highest filled and the lowest empty state are means over any states that are degenerate with them. Those within 0.3 eV can differ, since a flatter band nearby can outweigh that state.", "The rest of the states lies in shells that aren't named, such as most elements' outer s, or in no orbital, as between the atoms. Most metals' empty p shells aren't projected on, so their neighbours' counts and shares take in part of that weight.", "These states are calculated without spin–orbit coupling, which would split Br 4p.", "The remaining notes are on the crystal's structure and ground state.", "In our tests on five chlorides and bromides, the gap in r²SCAN with a U was up to 1.5 eV too narrow.", "r²SCAN+U+rVV10 can choose the wrong magnetic order, or give one to a crystal that really has none."], "caution": "The crystal's structure or ground state is in some doubt; see the notes after the results.", "values": {"filled_shells": {"K 3p": {"electrons_per_atom": 6.0, "centre_eV": -12.34, "lower_mark_eV": -12.4, "upper_mark_eV": -12.3}, "Fe 3d": {"electrons_per_atom": 6.2, "centre_eV": -3.43, "lower_mark_eV": -4.9, "upper_mark_eV": -0.3}, "Br 4p": {"electrons_per_atom": 5.6, "centre_eV": -1.83, "lower_mark_eV": -3.7, "upper_mark_eV": -0.6}}, "shares_within_0.3_eV_of_the_valence_band_top_percent": {"Fe 3d": 56, "Br 4p": 43, "the rest": 1}, "shares_within_0.3_eV_of_the_conduction_band_bottom_percent": {"Fe 3d": 88, "Br 4p": 8, "the rest": 4}, "shares_of_the_highest_filled_state_percent": {"Fe 3d": 69, "Br 4p": 30, "the rest": 1}, "shares_of_the_lowest_empty_state_percent": {"Fe 3d": 89, "Br 4p": 6, "the rest": 5}}, "structure": {"cell": {"a": 9.162, "b": 4.026, "c": 14.761}, "sites": [["K", "4c", 0.0624, 0.25, 0.1727], ["Fe", "4c", 0.3367, 0.25, 0.9472], ["Br", "4c", 0.222, 0.25, 0.792], ["Br", "4c", 0.3277, 0.25, 0.5071], ["Br", "4c", 0.4765, 0.25, 0.102]], "relaxed_in": "r²SCAN+U+rVV10 (U = 2.5 eV on Fe)", "starting_structure": "a calculated one from the Materials Project"}, "ground_state": {"method": "r²SCAN+U+rVV10", "program": "our DFT code", "energy_above_hull_meV_per_atom": 0, "magnetic_order": "antiferromagnetic"}, "notes_on_the_results": {"notes": ["The highest energy at which K 3p holds most of the states is −12.19 eV, and the next band begins 7.05 eV above that.", "The remaining notes are on the crystal's structure and ground state.", "The electrons with a U may settle in several states, and this is the lowest that a search found in this cell."]}, "run_times": {"this_property": ["Our DFT code, r²SCAN+U+rVV10 single point with density of states (20 atoms, 54 k-points, 336-point k-mesh for the density of states, spin-polarised): 2.2 min on 16 vCPUs (AMD EPYC)."]}}